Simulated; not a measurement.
{"formula": "LiLaSiO4", "space_group": "P2_1/c", "property": "refractive index and optical absorption", "method": {"name": "r²SCAN by independent particles, moved to HSE06's gap, without excitons, local fields, phonons or spin–orbit coupling", "program": "dft", "known_error": "In our tests on 54 crystals with direct gaps over 1.2 eV, it missed the refractive index measured below the gap by 3% on average, while Abbe numbers were about a quarter too high, and absorption near the edge was often only half the measured."}, "notes": ["r²SCAN misplaces the f levels of La, so the transitions from or to them are unreliable.", "The onsets share the error of HSE06's gap. In our tests on 19 crystals other than halides to which it gave over 6 eV, HSE06 missed the measured gap, mostly an edge of absorption, by 0.65 eV on average, and was usually too narrow.", "The remaining notes are on the crystal's structure and ground state.", "The gap in r²SCAN is typically 20 to 30% too narrow, by our tests."], "values": {"refractive_index_at_long_wavelengths": 1.72, "electronic_permittivity": 2.96, "refractive_index_at_589_nm": 1.74, "refractive_index_at_589_nm_by_polarisation": {"along b": 1.72, "along c": 1.74, "perpendicular to the bc plane": 1.76}, "birefringence_at_long_wavelengths": 0.038, "birefringence_at_589_nm": 0.041, "abbe_number": 57, "onset_of_direct_absorption_at_1_per_μm_eV": 6.88, "onset_above_band_gap_eV": 0.51, "onset_of_direct_absorption_at_10_per_μm_eV": 7.25, "direct_absorption_at_589_nm_per_μm": 0, "efficiency_of_an_ideal_solar_cell_0.5_μm_thick_by_direct_absorption_percent": 0.0}, "measured": ["Measured on LiLaSiO4 (hexagonal, nepheline type): refractive index 1.87 (at 589 nm, in the basal plane).", "Measured on LiLaSiO4 (hexagonal, nepheline type): refractive index 1.843 (at 589 nm, along c).", "Measured on LiLaSiO4 (phase not stated): refractive index 1.87 (at 589 nm, middle principal value)."], "structure": {"cell": {"a": 5.602, "b": 6.43, "c": 11.29, "beta": 112.73}, "sites": [["Li", "4e", 0.0702, 0.1301, 0.4248], ["La", "4e", 0.4393, 0.6193, 0.6485], ["Si", "4e", 0.0858, 0.6533, 0.3558], ["O", "4e", 0.1651, 0.6629, 0.9641], ["O", "4e", 0.2046, 0.0625, 0.938], ["O", "4e", 0.2261, 0.143, 0.2234], ["O", "4e", 0.2272, 0.6621, 0.2528]], "relaxed_in": "r²SCAN", "starting_structure": "a guess, made by putting other elements into another crystal's structure, and relaxing or resizing it with learned potentials"}, "ground_state": {"method": "r²SCAN", "program": "dft", "energy_above_hull_meV_per_atom": 22, "magnetic_order": "none"}, "notes_on_the_results": {"notes": ["Every transition is moved up by 1.20 eV, which makes the least direct gap 6.37 eV, as in HSE06. That is also its band gap.", "The transition across r²SCAN's least direct gap, at Γ, is weak: its Kane energy 2|p|²/m is 0.06 eV, as a mean over polarisations. The first transition at that point whose mean Kane energy is 1 eV or more lies 1.02 eV higher.", "Direct absorption that is under 1 per μm, but can still matter in a thick piece, begins at the least direct gap of 6.37 eV.", "Some polarisation reaches 1 per μm at 6.84 eV, and at 6.94 eV all of them do, a spread of 0.10 eV. The first polarisation lies perpendicular to the bc plane and the last at 8° from c, 85° apart.", "Up to 13 eV, the mean ε₂, smoothed by 0.1 eV, has a peak of 4.4 at 10.7 eV."]}, "run_times": {"this_property": ["HSE06 single point with band energies (28 atoms, 18 k-points, bands at 6 k-points): 22 s on 16 vCPUs (AMD EPYC).", "r²SCAN single point with independent-particle optics (28 atoms, 48 k-points, 24-point k-mesh for the optics, 214 bands, k·p interpolation between the k-points): 3.5 min on 4 vCPUs (Intel Xeon).", "r²SCAN single point with independent-particle optics (28 atoms, 48 k-points, 1 k-point for the optics, 100 empty bands): 24 s on 16 vCPUs (Intel Xeon).", "Together these used 26 vCPU-minutes."]}}